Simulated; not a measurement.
{"formula": "RhSe2", "space_group": "Pa-3", "property": "relaxed structure and ground state", "method": {"name": "vdW-DF-cx", "program": "VASP 6.6.1", "in_general": "The crystal is relaxed with density functional theory in VASP, a plane-wave PAW code, using vdW-DF-cx, a nonlocal van der Waals functional, with spin. DFT starts from a learned potential's guess (PET-MAD or PET-OMat) where that lies near the starting structure, and from the starting structure too where the guess goes far. A few collinear magnetic orders are tried wherever a moment survives, and the relaxation keeps the starting symmetry unless such an order lowers it. All this is at 0 K, for perfectly ordered crystals, without zero-point energy, spin–orbit coupling or a Hubbard U. VASP gives the energies, forces and stresses, and our own optimiser moves the atoms and the cell, with the stress corrected for the finite cutoff."}, "structure": {"cell": {"a": 6.019}, "sites": [["Rh", "4a", 0, 0, 0], ["Se", "8c", 0.3755, 0.3755, 0.3755]], "relaxed_in": "vdW-DF-cx", "starting_structure": "a calculated one from the Materials Project", "before_relaxation": {"space_group": "Pa-3", "cell": {"a": 6.05}, "sites": [["Rh", "4a", 0, 0, 0], ["Se", "8c", 0.3773, 0.3773, 0.3773]]}}, "values": {"volume_Å3_per_atom": 18.18, "density_g_per_cm3": 7.94, "formation_energy_eV_per_atom": -0.431, "band_gap_eV": 0.0, "magnetic_order": "none"}, "notes_on_the_results": {"notes": ["Relaxed RhSe₂: space group Pa-3, 12 atoms in the primitive cell, 18.18 Å³ per atom, 7.94 g/cm³", "Neighbours: Rh has 6 Se at 2.50 Å [RhSe₆ octahedron, angles 85 to 95°]. Se has 3 Rh at 2.50 Å and 1 Se at 2.60 Å.", "Formation energy: −0.431 eV per atom, from fcc Rh (space group Fm-3m) and trigonal Se (space group P3_121).", "Magnetism: no moments. No lower state came from starting with parallel spins.", "Band gap (vdW-DF-cx): none, so it is a metal. The density of states at the Fermi level, averaged over about 0.1 eV, is 0.79 per eV per atom."]}, "run_times": {"this_calculation": ["VASP, vdW-DF-cx single point, 4 runs (12 atoms): from 31 s (108 k-points, light settings) to 85 s (108 k-points, spin-polarised, light settings) on 16 vCPUs (AMD EPYC), summing to 3.3 min.", "The learned potential PET-OMat, finite-difference Hessian to precondition DFT's relaxation (12 atoms): 8 s on 4 vCPUs (AMD EPYC).", "VASP, vdW-DF-cx relaxation (12 atoms, 5×5×5 k-mesh, 4 steps): 1.8 min on 16 vCPUs (AMD EPYC).", "VASP, vdW-DF-cx single point with band energies (12 atoms, 250 k-points, bands at 48 k-points): 1.7 min on 16 vCPUs (AMD EPYC).", "Together these used 1.8 vCPU-hours."]}}